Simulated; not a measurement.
{"formula": "ThAs", "space_group": "Fm-3m", "property": "orbital make-up of the electronic states", "method": {"name": "r²SCAN+rVV10, with Löwdin's projections of the states", "program": "our DFT code", "known_error": "In our tests on 61 crystals, our DFT code and VASP agreed within 0.05 eV on a centre and 1 point on a share nine times in ten, but another choice of orbitals often changes a share by 10 to 60% of itself, and typically moves a centre by 0.1 eV, or by 0.3 for an early metal's d and 0.7 for a metal's p."}, "notes": ["Our DFT code projects the states on free atoms' orbitals, made orthogonal by Löwdin's method, and our own script averages over energy, so counts and shares are approximate.", "A shell's centre is the mean energy of the middle 80% of its filled states, over all its element's atoms, and its marks are the means around their 10% and 90% points. Its count includes its share of the bonds, so a formally empty shell has one too.", "Energies are from the Fermi level, and states are counted down to −12 eV, or −17 for Th 6d, As 4s and As 4p. A shell may have gaps between its marks, so its centre is a mean and needn't be a level. Weight in a distant band can pull a mark far out, and the centre too.", "Densities of states are of both spins, and are converged to about 5%, except beside narrow peaks and in dips. Those at the Fermi level are averaged over about 0.1 eV, so beside a steep edge they take in its tail.", "The rest of the states lies in shells that aren't named, such as most elements' outer s, or in no orbital, as between the atoms. Most metals' empty p shells aren't projected on, so their neighbours' counts and shares take in part of that weight.", "The d shell of Th is wide enough to take in part of the neighbours' states, so its weight in the filled states and at the Fermi level can be too high.", "The f shell of Th is empty in the free atom, so its count is mixed in from other states, and its weight in the filled states and at the Fermi level depends much on the projection.", "These states are calculated without spin–orbit coupling, which would split Th 5f and Th 6d."], "values": {"filled_shells": {"Th 6d": {"electrons_per_atom": 2.7, "centre_eV": null, "lower_mark_eV": null, "upper_mark_eV": -0.5}, "Th 5f": {"electrons_per_atom": 0.5, "centre_eV": -1.92, "lower_mark_eV": -5.3, "upper_mark_eV": -0.1}, "As 4s": {"electrons_per_atom": 1.4, "centre_eV": -11.04, "lower_mark_eV": -11.5, "upper_mark_eV": -10.1}, "As 4p": {"electrons_per_atom": 3.6, "centre_eV": -3.22, "lower_mark_eV": -4.5, "upper_mark_eV": -2.3}}, "states_at_the_fermi_level_per_eV_per_atom": 0.64, "mean_states_per_eV_per_atom_in_ranges_from_the_fermi_level": {"−1.5 to 0 eV": 0.32, "−0.3 to 0 eV": 0.57, "0 to 0.3 eV": 0.61, "0 to 1.5 eV": 1.0}, "shares_at_the_fermi_level_percent": {"Th 6d": 55, "Th 5f": 32, "As 4p": 7, "the rest": 5}, "states_at_the_fermi_level_per_eV_per_atom_of_its_element": {"Th 6d": 0.71, "Th 5f": 0.41, "As 4s": 0.004, "As 4p": 0.091}}, "structure": {"cell": {"a": 5.992}, "sites": [["Th", "4a", 0, 0, 0], ["As", "4b", 0.5, 0.5, 0.5]], "relaxed_in": "r²SCAN+rVV10", "starting_structure": "a measured one from the Crystallography Open Database"}, "ground_state": {"method": "r²SCAN+rVV10", "program": "our DFT code", "energy_above_hull_meV_per_atom": 0, "magnetic_order": "none"}, "notes_on_the_results": {"notes": ["Part of Th 6d lies far down, among the s bands, which pull its lower mark down to −8.8 eV, and can pull its centre too, which comes out at −3.13 eV, so neither is given as a value.", "Within 1.5 eV of the Fermi level the density of states, per eV and atom and averaged over about 0.1 eV, is highest (2.82) at the upper end of that range. Within 1.5 eV of the Fermi level it is lowest (0.094) at the lower end of that range."]}, "run_times": {"this_property": ["Our DFT code, r²SCAN+rVV10 single point with density of states (2 atoms, 10×10×10 k-mesh, 19×19×19 k-mesh for the density of states): 7 s on 4 vCPUs (AMD EPYC)."]}}